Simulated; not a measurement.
{"series": "Responses to fields and strains: ZrO2, in a cell of 32 formula units, as a film at -2% strain", "what_changes": "the film's plane", "about": "These values are gathered from the members' own records, and the series may have further members that aren't given here. A pair of members is compared in the methods that have both. The methods disagree on it if two put it in opposite orders, each by more than any stated margin, and it's otherwise too close to tell if one is within that margin. Signs are counted likewise. A percentage is null where the mean size is within the margin. Agreement between methods doesn't show that they're right.", "quantities": [{"quantity": "the polar phase's static permittivity normal to the film", "methods_and_checks": ["DFT, for one domain at 0 K, from structures that the learned potential PET-MAD proposed. Each functional has its own relaxations. Against measurements, the static permittivity of stress-free cells in r²SCAN+rVV10 had errors of −31 to +145% (8 values) in HfO2 and its alloys and −11 to +27% (6 values) in ZrO2 and its alloys."], "members": [{"member": "(001)", "r²SCAN+rVV10": 25.7, "r²SCAN": 26.4, "PBEsol": 26.4, "LDA": 24.9}, {"member": "(111)", "r²SCAN+rVV10": 25.0, "r²SCAN": 25.9, "PBEsol": 26.3, "LDA": 24.5}, {"member": "(011)", "r²SCAN+rVV10": 25.9, "r²SCAN": 26.7, "PBEsol": 27.2, "LDA": 25.4}, {"member": "(101)", "r²SCAN+rVV10": 24.8, "r²SCAN": 25.5, "PBEsol": 25.7, "LDA": 23.9}], "agreement": {"margin": 0.3, "all methods": {"on_each_member's_sign": {"agree": 4, "disagree": 0}, "on_each_pair's_order": {"agree": 3, "disagree": 0, "too_close_to_tell": 3}}, "r²SCAN against r²SCAN+rVV10": {"on_each_member's_sign": {"agree": 4, "disagree": 0}, "on_each_pair's_order": {"agree": 4, "disagree": 0, "too_close_to_tell": 2}, "mean_difference": 0.775, "mean_absolute_difference_as_percent_of_the_mean_size": 3.1, "mean_absolute_difference_in_changes_between_members_as_percent_of_their_mean_size": 17.5}, "PBEsol against r²SCAN+rVV10": {"on_each_member's_sign": {"agree": 4, "disagree": 0}, "on_each_pair's_order": {"agree": 3, "disagree": 0, "too_close_to_tell": 3}, "mean_difference": 1.05, "mean_absolute_difference_as_percent_of_the_mean_size": 4.1, "mean_absolute_difference_in_changes_between_members_as_percent_of_their_mean_size": 55.0}, "LDA against r²SCAN+rVV10": {"on_each_member's_sign": {"agree": 4, "disagree": 0}, "on_each_pair's_order": {"agree": 4, "disagree": 0, "too_close_to_tell": 2}, "mean_difference": -0.675, "mean_absolute_difference_as_percent_of_the_mean_size": 2.7, "mean_absolute_difference_in_changes_between_members_as_percent_of_their_mean_size": 37.5}}}, {"quantity": "the polar phase's e33, in C/m²", "methods_and_checks": ["DFT, for one domain at 0 K, from structures that the learned potential PET-MAD proposed. Each functional has its own relaxations. Signs are for an axis along the polarisation, as counted from the fluorite structure. This quantity wasn't checked against measurements in HfO2 or ZrO2."], "members": [{"member": "(001)", "r²SCAN+rVV10": -0.98, "r²SCAN": -0.76, "PBEsol": -0.9, "LDA": -1.19}, {"member": "(111)", "r²SCAN+rVV10": -2.21, "r²SCAN": -1.94, "PBEsol": -2.08, "LDA": -2.4}, {"member": "(011)", "r²SCAN+rVV10": -1.85, "r²SCAN": -1.56, "PBEsol": -1.72, "LDA": -2.08}, {"member": "(101)", "r²SCAN+rVV10": -2.02, "r²SCAN": -1.81, "PBEsol": -1.91, "LDA": -2.18}], "agreement": {"margin": 0.015, "all methods": {"on_each_member's_sign": {"agree": 4, "disagree": 0}, "on_each_pair's_order": {"agree": 6, "disagree": 0}}, "r²SCAN against r²SCAN+rVV10": {"on_each_member's_sign": {"agree": 4, "disagree": 0}, "on_each_pair's_order": {"agree": 6, "disagree": 0}, "mean_difference": 0.247, "mean_absolute_difference_as_percent_of_the_mean_size": 14.0, "mean_absolute_difference_in_changes_between_members_as_percent_of_their_mean_size": 7.5}, "PBEsol against r²SCAN+rVV10": {"on_each_member's_sign": {"agree": 4, "disagree": 0}, "on_each_pair's_order": {"agree": 6, "disagree": 0}, "mean_difference": 0.113, "mean_absolute_difference_as_percent_of_the_mean_size": 6.4, "mean_absolute_difference_in_changes_between_members_as_percent_of_their_mean_size": 4.4}, "LDA against r²SCAN+rVV10": {"on_each_member's_sign": {"agree": 4, "disagree": 0}, "on_each_pair's_order": {"agree": 6, "disagree": 0}, "mean_difference": -0.198, "mean_absolute_difference_as_percent_of_the_mean_size": 11.2, "mean_absolute_difference_in_changes_between_members_as_percent_of_their_mean_size": 6.0}}}, {"quantity": "the polar phase's d33 with its plane clamped, in pm/V", "methods_and_checks": ["DFT, for one domain at 0 K, from structures that the learned potential PET-MAD proposed. Each functional has its own relaxations. Signs are for an axis along the polarisation, as counted from the fluorite structure. This quantity wasn't checked against measurements in HfO2 or ZrO2."], "members": [{"member": "(001)", "r²SCAN+rVV10": -2.43, "r²SCAN": -1.87, "PBEsol": -2.28, "LDA": -2.91}, {"member": "(111)", "r²SCAN+rVV10": -3.53, "r²SCAN": -3.79, "PBEsol": -3.43, "LDA": -3.14}, {"member": "(011)", "r²SCAN+rVV10": -1.43, "r²SCAN": -1.02, "PBEsol": -1.1, "LDA": -1.57}, {"member": "(101)", "r²SCAN+rVV10": -6.07, "r²SCAN": -6.86, "PBEsol": -6.04, "LDA": -5.26}], "agreement": {"margin": 0.05, "all methods": {"on_each_member's_sign": {"agree": 4, "disagree": 0}, "on_each_pair's_order": {"agree": 6, "disagree": 0}}, "r²SCAN against r²SCAN+rVV10": {"on_each_member's_sign": {"agree": 4, "disagree": 0}, "on_each_pair's_order": {"agree": 6, "disagree": 0}, "mean_difference": -0.02, "mean_absolute_difference_as_percent_of_the_mean_size": 15.0, "mean_absolute_difference_in_changes_between_members_as_percent_of_their_mean_size": 31.4}, "PBEsol against r²SCAN+rVV10": {"on_each_member's_sign": {"agree": 4, "disagree": 0}, "on_each_pair's_order": {"agree": 6, "disagree": 0}, "mean_difference": 0.153, "mean_absolute_difference_as_percent_of_the_mean_size": 4.5, "mean_absolute_difference_in_changes_between_members_as_percent_of_their_mean_size": 6.3}, "LDA against r²SCAN+rVV10": {"on_each_member's_sign": {"agree": 4, "disagree": 0}, "on_each_pair's_order": {"agree": 6, "disagree": 0}, "mean_difference": 0.145, "mean_absolute_difference_as_percent_of_the_mean_size": 13.5, "mean_absolute_difference_in_changes_between_members_as_percent_of_their_mean_size": 29.3}}}, {"quantity": "the tetragonal phase's static permittivity normal to the film, with its fourfold axis in the film's plane", "methods_and_checks": ["DFT, for one domain at 0 K, from structures that the learned potential PET-MAD proposed. Each functional has its own relaxations. Against measurements, the static permittivity of stress-free cells in r²SCAN+rVV10 had errors of −31 to +145% (8 values) in HfO2 and its alloys and −11 to +27% (6 values) in ZrO2 and its alloys."], "members": [{"member": "(001)", "r²SCAN+rVV10": 52.7, "r²SCAN": 59.8, "PBEsol": 56.1, "LDA": 45.2}, {"member": "(011)", "r²SCAN+rVV10": 113.2, "r²SCAN": 181.0, "PBEsol": 113.4, "LDA": 66.6}], "agreement": {"margin": 0.7, "all methods": {"on_each_member's_sign": {"agree": 2, "disagree": 0}, "on_each_pair's_order": {"agree": 1, "disagree": 0}}, "r²SCAN against r²SCAN+rVV10": {"on_each_member's_sign": {"agree": 2, "disagree": 0}, "on_each_pair's_order": {"agree": 1, "disagree": 0}, "mean_difference": 37.4, "mean_absolute_difference_as_percent_of_the_mean_size": 45.1, "mean_absolute_difference_in_changes_between_members_as_percent_of_their_mean_size": 100.3}, "PBEsol against r²SCAN+rVV10": {"on_each_member's_sign": {"agree": 2, "disagree": 0}, "on_each_pair's_order": {"agree": 1, "disagree": 0}, "mean_difference": 1.8, "mean_absolute_difference_as_percent_of_the_mean_size": 2.2, "mean_absolute_difference_in_changes_between_members_as_percent_of_their_mean_size": 5.3}, "LDA against r²SCAN+rVV10": {"on_each_member's_sign": {"agree": 2, "disagree": 0}, "on_each_pair's_order": {"agree": 1, "disagree": 0}, "mean_difference": -27.1, "mean_absolute_difference_as_percent_of_the_mean_size": 32.6, "mean_absolute_difference_in_changes_between_members_as_percent_of_their_mean_size": 64.6}}}, {"quantity": "the monoclinic phase's static permittivity normal to the film, with its long axis (when stress-free) at about 45° to the film's normal, its twofold axis in the film's plane and the normal within its acute angle", "methods_and_checks": ["DFT, for one domain at 0 K, from structures that the learned potential PET-MAD proposed. Each functional has its own relaxations. Against measurements, the static permittivity of stress-free cells in r²SCAN+rVV10 had errors of −31 to +145% (8 values) in HfO2 and its alloys and −11 to +27% (6 values) in ZrO2 and its alloys."], "members": [{"member": "(011)", "r²SCAN+rVV10": 19.6, "r²SCAN": 20.0, "PBEsol": 20.6, "LDA": 19.5}, {"member": "(101)", "note": "In every method the monoclinic cell lies 37 to 41% of the way from the pure phase to the tetragonal phase, so its permittivity can be far from an undistorted one's.", "r²SCAN+rVV10": 24.5, "r²SCAN": 24.5, "PBEsol": 24.5, "LDA": 23.7}], "agreement": {"margin": 0.2, "all methods": {"on_each_member's_sign": {"agree": 2, "disagree": 0}, "on_each_pair's_order": {"agree": 1, "disagree": 0}}, "r²SCAN against r²SCAN+rVV10": {"on_each_member's_sign": {"agree": 2, "disagree": 0}, "on_each_pair's_order": {"agree": 1, "disagree": 0}, "mean_difference": 0.2, "mean_absolute_difference_as_percent_of_the_mean_size": 0.9, "mean_absolute_difference_in_changes_between_members_as_percent_of_their_mean_size": 8.2}, "PBEsol against r²SCAN+rVV10": {"on_each_member's_sign": {"agree": 2, "disagree": 0}, "on_each_pair's_order": {"agree": 1, "disagree": 0}, "mean_difference": 0.5, "mean_absolute_difference_as_percent_of_the_mean_size": 2.3, "mean_absolute_difference_in_changes_between_members_as_percent_of_their_mean_size": 20.4}, "LDA against r²SCAN+rVV10": {"on_each_member's_sign": {"agree": 2, "disagree": 0}, "on_each_pair's_order": {"agree": 1, "disagree": 0}, "mean_difference": -0.45, "mean_absolute_difference_as_percent_of_the_mean_size": 2.0, "mean_absolute_difference_in_changes_between_members_as_percent_of_their_mean_size": 14.3}}}]}